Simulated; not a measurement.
{"formula": "SrB2Se6", "space_group": "Cmc2_1", "property": "second-order optical susceptibility", "method": {"name": "r²SCAN perturbation theory to third order, for the electrons at low frequency with the ions held, on the structure from r²SCAN+rVV10", "program": "The DFT code, with our own scripts for the figures over directions", "known_error": "In our tests on 17 crystals with gaps over 1.5 eV in r²SCAN, a main entry was typically 15% from the one measured with infrared light and at worst 3 times it, in NaNO₂, and small entries were far rougher."}, "notes": ["The response has local fields but no excitons, and keeps r²SCAN's own gap, which is about 2.0 eV on its k-mesh, though a mesh can miss the band edges.", "d is half of χ⁽²⁾, in Voigt's notation with x, y and z along a, b and c. Symmetry, and Kleinman's at low frequency, gives the entries that aren't listed, and all change sign in the inverted crystal.", "A powder's d is Kurtz and Perry's root mean square over orientations, which ignores phase matching. The largest d is a size, without its sign.", "A direction in square brackets is a lattice vector's.", "The remaining notes are on the crystal's structure and ground state.", "The gap in r²SCAN+rVV10 is typically 20 to 30% too narrow, by our tests."], "caution": "The crystal's structure or ground state is in some doubt; see the notes after the results.", "values": {"powder_d_pm_per_V": 5.22, "largest_d_with_pump_and_harmonic_polarised_alike_pm_per_V": 8.19, "light_polarised_for_that_d": "along [101]", "d_pm_per_V": {"d31": -6.13, "d33": -4.67, "d32": -1.89}, "refractive_indices_for_light_polarised": {"along a": 2.594, "along b": 2.317, "along c": 2.205}, "miller_ratio_pm_per_V": 0.052}, "structure": {"cell": {"a": 12.31, "b": 6.878, "c": 10.429}, "sites": [["Sr", "4a", 0, 0.2133, 0], ["B", "8b", 0.1074, 0.2818, 0.4418], ["Se", "4a", 0, 0.1561, 0.3109], ["Se", "4a", 0, 0.3477, 0.5905], ["Se", "8b", 0.1776, 0.4858, 0.8547], ["Se", "8b", 0.2071, 0.0924, 0.531]], "relaxed_in": "r²SCAN+rVV10", "starting_structure": "a guess, made by putting other elements into another crystal's structure, and relaxing or resizing it with learned potentials"}, "ground_state": {"method": "r²SCAN+rVV10", "program": "dft", "energy_above_hull_meV_per_atom": 17, "magnetic_order": "none"}, "notes_on_the_results": {"notes": ["Miller's ratio is the powder's d over the cube of the mean linear susceptibility. The run bounds its own numerical error at 0.02 pm/V in an entry of d.", "The remaining notes are on the crystal's structure and ground state.", "Learned potentials relaxed some other structures of this formula and put them higher, and DFT didn't calculate them, so one may still be lower."]}, "run_times": {"this_property": ["r²SCAN DFPT Raman tensors and χ⁽²⁾ with their ground state (18 atoms, 48 k-points, further k-points of its own for the field's response): 5.9 min on 16 vCPUs (Intel Xeon)."]}}